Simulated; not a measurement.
{"formula": "Rb2Y2PaSe6", "space_group": "C2/m", "property": "effective masses", "method": {"name": "r²SCAN+rVV10 without spin–orbit coupling or phonons, as the bare bands' conductivity masses, averaged over each edge's carriers at 300 K", "program": "The DFT code and BoltzTraP2 26.3.1", "known_error": "We have no test on magnets or on bands as narrow as its holes', whose masses depend strongly on the functional, and whose real carriers often hop as small polarons."}, "notes": ["A carrier's mass is the harmonic mean over directions.", "The distance to the next band is the least at one k-point, among the states within 0.1 eV of the edge.", "A density-of-states mass is that of one band with both spins which would hold as many carriers.", "The moments are held in their order, which a real crystal may have lost at 300 K. Another order, even of nearly the same energy, can halve or double a heavy mass.", "Values are capped at 50 mₑ. A heavier mass is only rough, and the interpolation's noise can make it far too light.", "In reality an actinide's 5f bands are much changed by spin–orbit coupling and by correlation, which are left out, so the figures for any edge that is made of them are only a rough guide.", "Coordinates of k are in the reciprocal axes of the conventional cell.", "The remaining notes are on the crystal's structure and ground state.", "Few compounds of Pa have been made, so a missing competing phase is likelier than usual.", "A partly filled 5f shell has several states in r²SCAN, and a calculation can end in one that is up to 0.1 eV per atom above the lowest, with another gap and another ranking of the magnetic orders.", "r²SCAN puts the filled 5f levels of protactinium too high and the empty ones too low, so the real gap may be much wider than r²SCAN's.", "With spin–orbit coupling a gap in r²SCAN+rVV10 is usually too narrow, so it needn't be nearer the real one than the gap without.", "r²SCAN+rVV10 can choose the wrong magnetic order, or give one to a crystal that really has none."], "caution": "Some of these results are doubtful; see the notes after them.", "structure": {"cell": {"a": 7.218, "b": 12.504, "c": 8.401, "beta": 106.77}, "sites": [["Rb", "4g", 0, 0.1675, 0], ["Y", "4h", 0, 0.3335, 0.5], ["Pa", "2c", 0, 0, 0.5], ["Se", "4i", 0.2673, 0, 0.305], ["Se", "8j", 0.2317, 0.1662, 0.6952]], "relaxed_in": "r²SCAN+rVV10", "starting_structure": "a calculated one from the Alexandria database"}, "values": {"electron_mass_mₑ": 2.2, "electron_masses_by_direction_mₑ": {"along a": 1.8, "along b": 2.0, "normal to the ab plane": 3.0}, "electron_density_of_states_mass_mₑ": 2.7, "effective_density_of_conduction_states_at_300_K_per_cm3": 1.1e+20, "conduction_bottom_at": "zone-boundary point k = (0.5, 0.5, −0.5)", "distance_to_the_next_conduction_band_of_its_spin_eV": 0.0, "distance_to_the_conduction_bottom_of_the_other_spin_eV": 0.1, "hole_mass_mₑ": "over 50", "hole_masses_by_direction_mₑ": {"at 2° from a": "over 50", "along b": "over 50", "at 2° from the normal to the ab plane": "over 50"}, "hole_density_of_states_mass_mₑ": 14, "effective_density_of_valence_states_at_300_K_per_cm3": 1.3e+21, "valence_top_at": "Γ", "distance_to_the_next_valence_band_of_its_spin_eV": 1.82, "distance_to_the_valence_top_of_the_other_spin_eV": 1.73}, "ground_state": {"method": "r²SCAN+rVV10", "program": "dft", "energy_above_hull_meV_per_atom": 3, "magnetic_order": "ferromagnetic", "kind_of_order_is_decided_in_this_method": false}, "notes_on_the_results": {"notes": ["Holes, whose edge lies at Γ: 63 mₑ at 2° from a, 110 along b and 620 at 2° from the normal to the ab plane, with a harmonic mean of 110. Their density-of-states mass, that of one band with both spins which would hold as many carriers as all their valleys do, is 13.8 mₑ. At the edge's own wavevector, the next band of its spin lies 1.82 eV lower. Among the states within 0.1 eV of the edge, that vertical distance is no smaller. The other spin's edge lies about 1.73 eV lower.", "HSE06 puts the conduction bottom at zone-boundary point k = (0, 1, 0), so the electrons' masses may differ from these.", "HSE06 puts the valence top at zone-boundary point k = (0, 1, 0), so the holes' masses may differ from these.", "The gap of these bands, 0.80 eV, is well under HSE06's, 2.13, so their edges may be other states than the real ones, or have other shapes.", "The remaining notes are on the crystal's structure and ground state.", "The ground state's moments on protactinium are the spins alone, without the orbital moments that spin–orbit coupling brings. The real moments on protactinium, and their order, may be quite different, or they may vanish.", "The magnetic order is undecided, since the lowest states are too close to rank with confidence. The spins lie 7.2 Å or more apart and hardly couple, so they would be paramagnetic at all but the lowest temperatures."]}, "run_times": {"this_property": ["r²SCAN+rVV10 single point with band energies, 6 runs (11 atoms, 100 k-points, spin-polarised): from 16 s (bands at 55 k-points) to 51 s (bands at 285 k-points) on 16 vCPUs, summing to 3.6 min.", "BoltzTraP2, band interpolation and Boltzmann transport (11 atoms, 10 bands, 579 irreducible k-points): 29 s on 4 vCPUs (Intel Xeon).", "Together these used 60 vCPU-minutes."]}}